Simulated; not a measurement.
{"formula": "KHg2Br5", "space_group": "P2_1/m", "property": "electric field gradients and quadrupole couplings", "method": {"name": "r²SCAN+rVV10", "program": "dft", "known_error": "These runs use's own PAW data, which differ from the ground state's."}, "notes": ["The gradients are for atoms at rest. Vzz is the tensor's principal value of largest size. A coupling is the size of eQVzz/h, for the isotope's tabulated quadrupole moment Q (Stone, IAEA, INDC(NDS)-0833, 2021). A site's number counts its element's sites in the structure's order.", "Spin–orbit coupling is left out, which can move the gradients at and beside Hg. In our tests it moved some heavy elements' by next to nothing, and Bi's in Bi₂Se₃ by over half.", "The remaining notes are on the crystal's structure and ground state.", "The gap of a halide in r²SCAN+rVV10 is typically 25 to 35% too narrow, by our tests."], "values": {"sites": {"K": {"Vzz_1e21_V_per_m2": 0.71, "asymmetry": 0.17, "isotope": "39K", "quadrupole_coupling_size_MHz": 1.03, "highest_NQR_line_MHz": 0.52}, "Hg1": {"Vzz_1e21_V_per_m2": -51.6, "asymmetry": 0.22, "Vzz_axis": "towards a neighbouring Br", "isotope": "201Hg", "quadrupole_coupling_size_MHz": 482, "highest_NQR_line_MHz": 243}, "Hg2": {"Vzz_1e21_V_per_m2": -31.9, "asymmetry": 0.63, "Vzz_axis": "towards a neighbouring Br", "isotope": "201Hg", "quadrupole_coupling_size_MHz": 299, "highest_NQR_line_MHz": 159}, "Br1": {"Vzz_1e21_V_per_m2": 50.7, "asymmetry": 0.08, "isotope": "79Br", "quadrupole_coupling_size_MHz": 378, "highest_NQR_line_MHz": 189}, "Br2": {"Vzz_1e21_V_per_m2": -12.2, "asymmetry": 0.7, "isotope": "79Br", "quadrupole_coupling_size_MHz": 91.1, "highest_NQR_line_MHz": 49.1}, "Br3": {"Vzz_1e21_V_per_m2": 30.1, "asymmetry": 0.32, "isotope": "79Br", "quadrupole_coupling_size_MHz": 224, "highest_NQR_line_MHz": 114}, "Br4": {"Vzz_1e21_V_per_m2": 49.1, "asymmetry": 0.08, "isotope": "79Br", "quadrupole_coupling_size_MHz": 367, "highest_NQR_line_MHz": 184}, "Br5": {"Vzz_1e21_V_per_m2": 42.9, "asymmetry": 0.02, "isotope": "79Br", "quadrupole_coupling_size_MHz": 320, "highest_NQR_line_MHz": 160}}}, "structure": {"cell": {"a": 8.347, "b": 6.066, "c": 10.795, "beta": 106.18}, "sites": [["K", "2e", 0.0621, 0.25, 0.2659], ["Hg", "2e", 0.5526, 0.25, 0.8785], ["Hg", "2e", 0.6368, 0.25, 0.4347], ["Br", "2e", 0.2544, 0.25, 0.8665], ["Br", "2e", 0.3929, 0.25, 0.5609], ["Br", "2e", 0.4505, 0.25, 0.2022], ["Br", "2e", 0.8582, 0.25, 0.9235], ["Br", "2e", 0.9295, 0.25, 0.579]], "relaxed_in": "r²SCAN+rVV10", "starting_structure": "a guess, made by putting other elements into another crystal's structure, and relaxing or resizing it with learned potentials"}, "ground_state": {"method": "r²SCAN+rVV10", "program": "dft", "energy_above_hull_meV_per_atom": 29, "magnetic_order": "none"}, "notes_on_the_results": {"notes": ["We haven't compared a gradient at Hg1 and Hg2 with measurement, so the known error doesn't cover it."]}, "run_times": {"this_property": ["r²SCAN+rVV10 single point with electric field gradients (16 atoms, 72 k-points): 17 s on 4 vCPUs (Intel Xeon)."]}}